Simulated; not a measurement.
{"formula": "Pd8In2Se", "space_group": "Immm", "property": "band gap", "method": {"name": "HSE06, without phonons or spin–orbit coupling, but for the values that name the coupling", "program": "dft", "known_error": "In our tests HSE06 closed several narrow gaps, of up to 0.3 eV, and an optical one of 0.75 eV. A zero can also be false where the real crystal has a lower symmetry."}, "notes": ["The calculation keeps the crystal's symmetry, so it could miss a gap that needs orbitals or charges to order, or atoms to pair."], "caution": "The crystal's structure or ground state is in some doubt; see the notes after the results.", "structure": {"cell": {"a": 4.598, "b": 5.733, "c": 13.728}, "sites": [["Pd", "4g", 0, 0.249, 0], ["Pd", "4i", 0, 0, 0.1859], ["Pd", "8l", 0, 0.2423, 0.3602], ["In", "4j", 0.5, 0, 0.3176], ["Se", "2b", 0, 0.5, 0.5]], "relaxed_in": "r²SCAN", "starting_structure": "a calculated one from the Alexandria database"}, "values": {"band_gap_eV": 0.0, "band_gap_with_spin_orbit_eV": 0.0}, "ground_state": {"method": "r²SCAN", "program": "dft", "energy_above_hull_meV_per_atom": 56, "band_gap_eV": 0.0, "magnetic_order": "none"}, "notes_on_the_results": {"notes": ["When HSE06 is made self-consistent with spin–orbit coupling, there is still no gap.", "The remaining notes are on the crystal's structure and ground state.", "The crystal lies 56 meV per atom above another structure of this formula, one from the Materials Project in space group P4/mmm."]}, "run_times": {"this_property": ["HSE06 single point with band energies (11 atoms, 100 k-points, bands at 10 k-points): 1.7 min on 16 vCPUs (Intel Xeon).", "HSE06 single point (11 atoms, 100 k-points): 60 s on 16 vCPUs (Intel Xeon).", "r²SCAN+SOC single point with band energies (11 atoms, 144 k-points, with a search for the band edges over many further k-points): 25 s on 16 vCPUs (Intel Xeon).", "HSE06+SOC single point with band energies (11 atoms, 100 k-points, bands at 3 k-points): 5.6 min on 32 vCPUs (Intel Xeon).", "Together these used 3.8 vCPU-hours."]}}